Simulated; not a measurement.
{"series": "HCOOH* + I* → HCOO* + HI* on Mo(110)", "what_changes": "the layer that covers the face", "about": "These values are gathered from the members' own records, and the series may have further members that aren't given here. A pair of members is compared in the methods that have both. The methods disagree on it if two put it in opposite orders, each by more than any stated margin, and it's otherwise too close to tell if one is within that margin. Signs are counted likewise. A percentage is null where the mean size is within the margin. Agreement between methods doesn't show that they're right.", "quantities": [{"quantity": "the top above the reactants, in eV", "methods_and_checks": ["Plane-wave PAW DFT. rev-vdW-DF2 made the structures and vibrations, from starts that learned potentials proposed, and r²SCAN+rVV10, optB88-vdW and RPBE are single points on those structures. optB88-vdW is close kin to rev-vdW-DF2, so their agreement shows little. RPBE has no dispersion, so it binds large fragments too weakly, to the slab and to each other. A star marks what is adsorbed. Energies are electronic, with no zero-point energy unless they say so. PET-MAD ran with D3 dispersion. A covered cell keeps its whole layer, and no barrier to getting through that is counted. Against 15 barriers of small molecules on Ru, Rh, Ir and NiAl, derived from measurements (three are those of functionals that match molecular beams, one of them RPBE), the mean absolute error was 0.41 eV (46% of the mean size) in rev-vdW-DF2, 0.50 (55%) in r²SCAN+rVV10, 0.35 (39%) in optB88-vdW and 0.16 (18%) in RPBE. On average rev-vdW-DF2 put the 7 from the gas 0.56 eV (77%) too low, the 5 splittings on the surface 0.29 eV (31%) too low and the 3 recombinations 0.28 eV (22%) too high. In rev-vdW-DF2, 29 differences between them of over 0.2 eV (0.87 on average) were 58% off, and 86% had the right sign. So rev-vdW-DF2 missed our pass mark (0.2 eV and 25%, with differences under 50% off and 85% right in sign). RPBE met it. Trends between faces are barely tested. No measured case had a halogen, a precursor or a large ligand, or was on Mo or a silicide. That check is of clean faces. Among spectators only two values were checked, water's binding among O on Ru and CO's barrier to burning among O on Rh (with 0.44 of a layer, against the measured 0.5), and the mean absolute error was 0.18 eV (20% of the mean size) in rev-vdW-DF2, 0.33 (37%) in r²SCAN+rVV10, 0.18 (21%) in optB88-vdW and 0.27 (30%) in RPBE. These are too few for a pass."], "members": [{"member": "none", "rev-vdW-DF2": 1.3, "r²SCAN+rVV10": 1.41, "optB88-vdW": 1.33, "RPBE": 1.39}, {"member": "I*, 6 in the cell, or 5.3 a nm²", "note": "Its own record lists doubts. ", "rev-vdW-DF2": 1.42, "r²SCAN+rVV10": 1.65, "optB88-vdW": 1.28, "RPBE": 1.08}], "agreement": {"margin": 0.05, "all methods but RPBE": {"on_each_member's_sign": {"agree": 2, "disagree": 0}, "on_each_pair's_order": {"agree": 0, "disagree": 0, "too_close_to_tell": 1}}, "all methods": {"on_each_member's_sign": {"agree": 2, "disagree": 0}, "on_each_pair's_order": {"agree": 0, "disagree": 1}}, "r²SCAN+rVV10 against rev-vdW-DF2": {"on_each_member's_sign": {"agree": 2, "disagree": 0}, "on_each_pair's_order": {"agree": 1, "disagree": 0}, "mean_difference": 0.17, "mean_absolute_difference_as_percent_of_the_mean_size": 12.5, "mean_absolute_difference_in_changes_between_members_as_percent_of_their_mean_size": 100.0}, "optB88-vdW against rev-vdW-DF2": {"on_each_member's_sign": {"agree": 2, "disagree": 0}, "on_each_pair's_order": {"agree": 0, "disagree": 0, "too_close_to_tell": 1}, "mean_difference": -0.055, "mean_absolute_difference_as_percent_of_the_mean_size": 6.2, "mean_absolute_difference_in_changes_between_members_as_percent_of_their_mean_size": 141.7}, "RPBE against rev-vdW-DF2": {"on_each_member's_sign": {"agree": 2, "disagree": 0}, "on_each_pair's_order": {"agree": 0, "disagree": 1}, "mean_difference": -0.125, "mean_absolute_difference_as_percent_of_the_mean_size": 15.8, "mean_absolute_difference_in_changes_between_members_as_percent_of_their_mean_size": 358.3}}}]}